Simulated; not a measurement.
{"formula": "Sr2GeI6", "space_group": "R-3m", "property": "spin–orbit splittings at the band edges", "method": {"name": "r²SCAN with spin–orbit coupling", "program": "dft", "known_error": "In our tests on 11 semiconductors with no atom heavier than tellurium, r²SCAN's split-off energies were typically 5% under the measured ones (in Carrier and Wei, arXiv:cond-mat/0403409), while its gaps are usually too narrow, and its spin splittings have had only one test against measurement (Sakano et al., arXiv:1205.3005)."}, "notes": ["The bands, and so the gap, were made self-consistent with spin–orbit coupling, with no atom moved.", "The crystal has an inversion, which with time reversal keeps every level twofold, so no band's spins are split.", "Coordinates of k are in the reciprocal axes of the conventional cell.", "The remaining notes are on the crystal's structure and ground state.", "The gap of a halide in r²SCAN+rVV10 is typically 25 to 35% too narrow, by our tests."], "values": {"r²SCAN_gap_without_the_coupling_eV": 1.94, "r²SCAN_gap_with_the_coupling_eV": 1.86, "valence_top_at": "near k = (0.33, 0.33, 0)", "conduction_bottom_at": "zone-boundary point k = (0, 0, 1.5)", "valence_spin_splitting_meV": 0, "valence_spin_splitting_coefficient_α_eV_Å": 0, "conduction_spin_splitting_meV": 0, "conduction_spin_splitting_coefficient_α_eV_Å": 0}, "structure": {"cell": {"a": 4.546, "c": 62.953}, "sites": [["Sr", "6c", 0, 0, 0.4426], ["Ge", "3a", 0, 0, 0], ["I", "6c", 0, 0, 0.0789], ["I", "6c", 0, 0, 0.1937], ["I", "6c", 0, 0, 0.3079]], "relaxed_in": "r²SCAN+rVV10", "starting_structure": "a calculated one, made by putting other elements into a structure from the Materials Project or the Crystallography Open Database and relaxing it with the learned potential PET-OMat"}, "ground_state": {"method": "r²SCAN+rVV10", "program": "dft", "energy_above_hull_meV_per_atom": 37, "magnetic_order": "none"}, "notes_on_the_results": {"notes": ["Without the coupling, neither edge is a threefold level that lies clear of the other bands, so no split-off energy is given."]}, "run_times": {"this_property": ["r²SCAN single point, 2 runs (9 atoms): 9 s (25 k-points) and 22 s (128 k-points) on 4 vCPUs (Intel Xeon).", "r²SCAN single point with band energies, 3 runs (9 atoms, 25 k-points): from 15 s (bands at 18 k-points) to 25 s (bands at 40 k-points) on 4 vCPUs (Intel Xeon), summing to 55 s.", "r²SCAN+SOC single point with band energies (9 atoms, 25 k-points, with a search for the band edges over many further k-points): 19 s on 16 vCPUs (Intel Xeon).", "Together these used 11 vCPU-minutes."]}}